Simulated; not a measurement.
{"property": "binding energies and charge levels of a defect pair", "host": "Hf₀.₅Zr₀.₅O₂ in hafnia's polar orthorhombic form, with Hf and Zr in alternate (001) planes", "formula": "HfZrO4", "space_group": "Pc", "defect": "Al on a site of Zr next to Al on a site of Zr", "symbol": "Al_Zr–Al_Zr", "method": "The defects' values and the gaps are calculated by DFT, and not measured. The main ones are the hybrid HSE06's, with PBE0's and r²SCAN's beside them where those were obtained. The program is the DFT code, a plane-wave PAW code, at 420 eV, with one mean-value k-point in each supercell. In every functional the cell is held at r²SCAN's lattice, and the host's sites and the distances between them are r²SCAN's. At each charge r²SCAN relaxed many starts in the small cell (sites, bonds made or broken, spins and random moves), and the best of those in the main cell. HSE06 then relaxed the best few at the charges that might be stable, with further starts where a carrier might settle on one atom. PBE0, whose gap is wider, relaxed HSE06's lowest states again. Charged cells have Kumagai and Oba's correction (Phys. Rev. B 89, 195205), by our own code, with the static permittivity. Band edges are the perfect crystal's in the same functional, a hybrid's from a coarse mesh plus r²SCAN's change to a fine one, and they aren't shifted to the measured gap. As a check of the size, r²SCAN's lowest structures were relaxed again in the large cell. There is no spin–orbit coupling, dispersion term or vibrational energy. Each run's spin is collinear and fixed. Open shells with no net spin were tried only on dangling bonds in a covalent crystal, or where some moments had turned over by themselves. Holes on separate anions were mostly tried only with parallel spins, so their net spin is undecided.", "known_error": "Against 60 measured levels of pairs, most of them in Si and none a deep one in an oxide, this method's HSE06 missed by 0.09 eV on average and by at most 0.42, so close levels or spins may be in the wrong order, and 14 of the 60 came out metastable or at or beyond a band's edge. Against 18 measured binding energies HSE06 missed by 0.21 eV on average and by at most 0.74, nearly always binding too strongly. Other functionals' values weren't checked against measurements. Levels in wide-gap oxides and nitrides are probably less sure, since they move with the share of exact exchange. The large cell moved about 95% of r²SCAN's levels and bindings by 0.09 eV or less, though it tends to move a layered host's further. Searching 61 defects again, with three times the random moves, found a lower state in HSE06 for 5 of them, by 0.2 to 0.5 eV, and at 7 of 183 stable charges.", "definitions": "The two parts are nearest neighbours of their kinds of site, and an interstitial lies beside its partner or on an atom beside it. A binding energy is the separate parts' energy less the pair's, so it's positive where they attract. At a fixed charge the parts share it in the cheapest way that their counted states allow, which may leave a hole (h⁺) or an electron (e⁻) to the crystal. At a given Fermi level each has its own stable charge, and electrons come and go at that level. A neutral defect is the lowest of its neutral state and its charged ones with their carriers given to the crystal, at the band's edge or self-trapped. Each charge has the lowest sites, shape and spin that were found for it, so a level may join states on unlike sites. Levels are thermodynamic. Stable charges, structures and unlabelled values are HSE06's. A level at or just beyond an edge is of a localised state, and may lie inside the real gap, above all where HSE06's is too narrow. Another functional's values are for the same charges, from its own valence band, and may lie outside its own gap. They're left out where no such state was obtained in it, or its lowest isn't counted. A state isn't counted if a carrier has over 30% of its weight spread on the far half of the atoms, so shallow, hydrogen-like levels are missing, and such a donor or acceptor shows as charged across the gap. Nor is one in which the host breaks down at an extreme charge, by joining its anions with more holes than the parts bring or by further atoms leaving their sites, though most that have a milder charge's shape do count, as do most pairs with v_O at +2. Such states weren't searched in full. A state's energy is its cell's less the perfect cell's, with its electrons exchanged at the valence band's top and no reservoir for its atoms. Its nearest atoms are in Å from its middle. An atom's moment is the spin in its share of the cell, which can be a neighbour's dangling bond's. A small v is a vacancy.", "notes_with_values_in_HSE06_unless_they_name_another_method": ["At charges of +5 and above the search is much less sure in this polar host. In HSE06, like defects in polar HfO₂ and Hf₀.₅Zr₀.₅O₂ differed there by up to 2 eV.", "Some of these results are doubtful; see the notes after them."], "band_gap_eV": {"HSE06": 5.58, "PBE0": 6.35, "r2SCAN": 4.47}, "binding_energies": {"at_fixed_charge": [{"reaction": "Al_Zr(0) + Al_Zr(0) → Al_Zr–Al_Zr(0)", "doubt": "Undecided, since in HSE06 it would move by -0.6 eV with the rearranged states that aren't counted.", "binding_eV": {"HSE06": 1.4, "PBE0": 1.4, "r2SCAN": 1.0, "r2SCAN_in_the_large_cell": 0.95}}, {"reaction": "Al_Zr(-1) + Al_Zr(-1) → Al_Zr–Al_Zr(-2)", "binding_eV": {"HSE06": 0.15, "PBE0": 0.15, "r2SCAN": 0.17, "r2SCAN_in_the_large_cell": 0.15}}], "by_fermi_level_in_HSE06": [{"fermi_level": "the host's own trapped hole's", "reaction": "Al_Zr(+1) + Al_Zr(+1) + 2 e⁻ → Al_Zr–Al_Zr(0)", "doubt": "Undecided, since in HSE06 it would move by -1.7 eV with the rearranged states that aren't counted.", "binding_eV": {"HSE06": 1.05}}, {"fermi_level": "mid-gap", "reaction": "Al_Zr(-1) + Al_Zr(-1) → Al_Zr–Al_Zr(-2)", "binding_eV": {"HSE06": 0.15}}, {"fermi_level": "the conduction band's bottom", "reaction": "Al_Zr(-1) + Al_Zr(-1) → Al_Zr–Al_Zr(-2)", "binding_eV": {"HSE06": 0.15}}], "between_neutral_defects_in_HSE06": {"binding_eV": {"HSE06": 1.4}, "with_their_carriers_in_the_crystal": []}}, "stable_charges_in_HSE06": [0, -2], "charge_transition_levels": [{"transition": "(0/-2)", "above_valence_band_eV": {"HSE06": 1.65, "PBE0": 2.03, "r2SCAN": 0.77, "r2SCAN_in_the_large_cell": 0.75}, "below_conduction_band_in_HSE06_eV": 3.94}], "levels_of_metastable_charges_between": [{"transition": "(0/-1)", "above_valence_band_eV": {"HSE06": 1.96, "r2SCAN": 0.94}, "below_conduction_band_in_HSE06_eV": 3.62}, {"transition": "(-1/-2)", "above_valence_band_eV": {"HSE06": 1.33, "r2SCAN": 0.59}, "below_conduction_band_in_HSE06_eV": 4.26}], "parts_alone": {"Al_Zr": {"stable_charges_in_HSE06": [1, 0, -1], "charge_transition_levels": [{"transition": "(+1/0)", "above_valence_band_eV": {"HSE06": 0.52, "PBE0": 0.9, "r2SCAN": -0.1, "r2SCAN_in_the_large_cell": -0.11}, "below_conduction_band_in_HSE06_eV": 5.06}, {"transition": "(0/-1)", "above_valence_band_eV": {"HSE06": 1.02, "PBE0": 1.4, "r2SCAN": 0.35, "r2SCAN_in_the_large_cell": 0.35}, "below_conduction_band_in_HSE06_eV": 4.56}]}}, "states": [{"method": "HSE06", "charge": 0, "stable_for_fermi_levels_eV": [0.0, 1.65], "net_spin_μB": 0, "structure": "One O lies between the sites, with 1 O at 1.46 Å, 1 Al at 1.87 Å and 1 Hf at 2.32 Å. One Al lies on a 7-fold site of Zr, with 5 O at 1.84 to 2.35 Å. One Al lies 0.48 Å from a 7-fold site of Zr, with 6 O at 1.82 to 2.29 Å. A 3-fold site of O is empty, 1.05 Å from the O, 2.30 Å from the Al and 2.45 Å from the Al.", "energy_eV": {"HSE06": 7305.519}, "of_which_Kumagai_Oba_correction_eV": 0, "nearest_atoms": ["O -0.93 -0.09 -0.53", "Al 1.93 1.30 0.41", "Al -1.02 -1.57 0.60", "O -2.39 -0.17 -0.58", "O 0.41 -2.35 1.42", "O 2.57 -0.18 -0.47", "O 3.13 2.29 1.41", "O -2.14 -2.70 1.57", "O 1.20 0.36 1.85", "O 0.89 2.23 -0.89", "O -1.42 -0.39 2.05", "O -1.80 -2.60 -0.91", "Hf -0.54 1.33 -2.31", "O 0.52 2.76 1.59", "O 3.55 2.47 -1.12", "O -1.44 -0.30 -3.12", "O -1.83 2.40 -1.02", "O 0.91 -2.47 -1.13", "O 1.16 0.29 -3.04"], "next_state_found": {"method": "HSE06", "higher_by_eV": {"HSE06": 0.09}, "net_spin_μB": 0, "structure": "One O lies between the sites, with 1 O at 1.48 Å, 1 Al at 1.91 Å and 1 Hf at 2.35 Å. One Al lies 0.46 Å from a 7-fold site of Zr, with 5 O at 1.83 to 1.94 Å. One Al lies 0.32 Å from a 7-fold site of Zr, with 6 O at 1.90 to 2.04 Å. A 3-fold site of O is empty, 1.08 Å from the O, 2.42 Å from the Al and 3.95 Å from the Al."}}, {"method": "HSE06", "charge": -1, "stable_for_fermi_levels_eV": null, "net_spin_μB": 1, "structure": "One Al lies on a 7-fold site of Zr, with 5 O at 1.86 to 2.20 Å. One Al lies 0.38 Å from a 7-fold site of Zr, with 6 O at 1.87 to 2.04 Å. Those two atoms are 4.00 Å apart. Its largest moments, in μB, are 0.74 on O and 0.21 on O.", "energy_eV": {"HSE06": 7307.483}, "of_which_Kumagai_Oba_correction_eV": 0.361}, {"method": "HSE06", "charge": -2, "stable_for_fermi_levels_eV": [1.65, 5.58], "net_spin_μB": 0, "structure": "One Al lies on a 7-fold site of Zr, with 6 O at 1.85 to 2.21 Å. One Al lies on a 7-fold site of Zr, with 6 O at 1.90 to 2.16 Å. Those two atoms are 3.70 Å apart.", "energy_eV": {"HSE06": 7308.81}, "of_which_Kumagai_Oba_correction_eV": 0.867, "nearest_atoms": ["Al 1.31 -1.30 -0.03", "Al -1.31 1.30 0.03", "O 0.89 -0.24 -1.48", "O -1.73 2.21 1.65", "O -0.31 2.68 -0.83", "O 0.90 -2.14 1.64", "O 2.32 -2.74 -0.82", "O -1.94 0.03 -1.32", "O -0.27 -2.23 -0.79", "O 0.09 0.24 0.97", "O -2.91 2.21 -0.80", "O 2.74 -0.26 0.95", "O -2.46 -0.13 1.16", "O 3.41 0.08 -1.60"], "next_state_found": {"method": "HSE06", "higher_by_eV": {"HSE06": 0.17}, "net_spin_μB": 0, "structure": "One Al lies 0.35 Å from a 7-fold site of Zr, with 6 O at 1.87 to 2.22 Å. One Al lies on a 7-fold site of Zr, with 6 O at 1.89 to 2.11 Å. Those two atoms are 3.51 Å apart."}}], "search": {"charges_tried": [-4, -3, -2, -1, 0, 1, 2], "r2SCAN_relaxations_in_the_small_cell": 353, "r2SCAN_relaxations_in_the_main_cell": 31, "HSE06_relaxations": 29}, "host_crystal": {"lattice": "relaxed in r²SCAN", "primitive_cell_Å": ["0.0000 5.0513 0.0000", "-0.0078 0.0000 5.0786", "5.2656 0.0000 -0.0080"], "atoms_Å": ["Hf 0.1747 1.1744 0.0010", "Zr 5.1052 3.8692 2.5347", "Zr 2.4724 1.1821 2.5387", "Hf 2.8075 3.8769 -0.0031", "O 0.6838 2.1651 1.8207", "O 4.5383 2.8609 4.3656", "O 1.9054 2.1904 4.3696", "O 3.3166 2.8862 1.8166", "O 1.2180 4.8622 3.8199", "O 4.0558 0.1906 1.2611", "O 1.4230 4.8608 1.2651", "O 3.8508 0.1891 3.8159"], "static_permittivity_in_r2SCAN_xx_yy_zz": [20.5, 25.8, 24.5], "supercells": {"small": {"atoms": 96, "nearest_image_Å": 10.5}, "main": {"atoms": 144, "nearest_image_Å": 12.5, "matrix": [[-2, 1, -1], [1, -2, -1], [-1, -2, 1]], "k_point": [0.188, 0.187, -0.25]}, "large": {"atoms": 312, "nearest_image_Å": 16}}}, "notes_on_the_results": {"notes_with_values_in_HSE06_unless_they_name_another_method": ["Al_Zr–Al_Zr(0) has more of the host's atoms off their sites than at -2, so its further carriers may be held by the rearranged host as much as by the defect.", "Al_Zr–Al_Zr(+1) has a state in which atoms of the host have joined or left their sites to take the further holes, which isn't counted. It would lie under the less positive charges for a Fermi level below 0.89 eV.", "Al_Zr–Al_Zr(+2) has a state in which atoms of the host have joined or left their sites to take the further holes, which isn't counted. It would lie under the less positive charges for a Fermi level below 1.00 eV.", "As the cell gives it, Al_Zr would also take the charge -5 within 0.5 eV of the conduction band. That isn't counted, as those electrons may be the host's own, and so may those of any level as near to that band.", "Al_Zr(+1) has a state in which atoms of the host have joined or left their sites to take the further holes, which isn't counted. It would lie under the less positive charges for a Fermi level below 1.30 eV. The state that is given lies 1.07 eV above it.", "Al_Zr(+2) has a state in which atoms of the host have joined or left their sites to take the further holes, which isn't counted. It would lie under the less positive charges for a Fermi level below 1.14 eV.", "In HSE06 the host traps a hole by itself, 0.34 eV from the band's edge, so a further one that a defect holds no more than 0.05 eV deeper isn't counted."]}, "run_times": ["search of many r²SCAN relaxations, four at a time, in the small cell, 8 runs (96 atoms): 1,679 to 3,042 s each on 16 vCPUs (AMD EPYC).", "r²SCAN relaxation, in the main cell, 32 runs: 66 to 597 s each on 8 vCPUs (AMD EPYC, Intel Xeon).", "HSE06 band edges, in the primitive cell (12 atoms): 27 s on 32 vCPUs (AMD EPYC).", "r²SCAN band edges, in the primitive cell, 2 runs (12 atoms): 9 to 48 s each on 32 vCPUs (AMD EPYC).", "HSE06 relaxation, in the main cell, 30 runs: 6 to 38 s each on one H100.", "r²SCAN relaxation, in the large cell: 78 s on 32 vCPUs (AMD EPYC).", "r²SCAN relaxation, in the large cell, 2 runs: 7 to 8 s each on one H100.", "PBE0 relaxation, in the main cell, 3 runs: 6 to 9 s each on one H100.", "PBE0 band edges, in the primitive cell (12 atoms): 24 s on 32 vCPUs (AMD EPYC)."]}